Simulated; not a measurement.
{"formula": "Na2W4O13", "space_group": "C2/m", "property": "spin–orbit splittings at the band edges", "method": {"name": "r²SCAN with spin–orbit coupling", "program": "dft", "known_error": "In our tests on 11 semiconductors with no atom heavier than tellurium, r²SCAN's split-off energies were typically 5% under the measured ones (in Carrier and Wei, arXiv:cond-mat/0403409), while its gaps are usually too narrow, and its spin splittings have had only one test against measurement (Sakano et al., arXiv:1205.3005)."}, "notes": ["The bands, and so the gap, were made self-consistent with spin–orbit coupling, with no atom moved.", "The crystal has an inversion, which with time reversal keeps every level twofold, so no band's spins are split.", "Coordinates of k are in the reciprocal axes of the conventional cell.", "The remaining notes are on the crystal's structure and ground state.", "The gap in r²SCAN is typically 20 to 30% too narrow, by our tests."], "caution": "The crystal's structure or ground state is in some doubt; see the notes after the results.", "structure": {"cell": {"a": 16.527, "b": 3.776, "c": 8.414, "beta": 96.15}, "sites": [["Na", "4i", 0.2877, 0, 0.8072], ["W", "4i", 0.0877, 0, 0.8704], ["W", "4i", 0.0984, 0, 0.4759], ["O", "2a", 0, 0, 0], ["O", "4i", -0.0011, 0, 0.6551], ["O", "4i", 0.1526, 0, 0.6937], ["O", "4i", 0.1722, 0, 0.0132], ["O", "4i", 0.1749, 0, 0.3499], ["O", "4i", 0.4057, 0, 0.5028], ["O", "4i", 0.4234, 0, 0.1442]], "relaxed_in": "r²SCAN", "starting_structure": "a calculated one from the Materials Project"}, "values": {"r²SCAN_gap_without_the_coupling_eV": 1.69, "r²SCAN_gap_with_the_coupling_eV": 1.68, "valence_top_at": "near k = (0.17, 0.5, −0.5)", "conduction_bottom_at": "Γ", "valence_spin_splitting_meV": 0, "valence_spin_splitting_coefficient_α_eV_Å": 0, "conduction_spin_splitting_meV": 0, "conduction_spin_splitting_coefficient_α_eV_Å": 0}, "measured": ["Measured on Na2W4O13 (P-1): band gap 3.1 eV."], "ground_state": {"method": "r²SCAN", "program": "dft", "energy_above_hull_meV_per_atom": 6, "magnetic_order": "none"}, "notes_on_the_results": {"notes": ["Without the coupling, neither edge is a threefold level that lies clear of the other bands, so no split-off energy is given.", "The remaining notes are on the crystal's structure and ground state.", "The crystal lies 6 meV per atom above another structure of this formula, one from the Materials Project in space group P-1."]}, "run_times": {"this_property": ["r²SCAN+SOC single point with band energies (19 atoms, 36 k-points, with a search for the band edges over many further k-points): 17 s on 16 vCPUs (AMD EPYC)."]}}